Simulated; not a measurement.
{"formula": "MgSO4", "space_group": "Cmcm", "property": "vacancy", "of": {"defect": "Mg vacancy", "charge": 0}, "method": {"name": "r²SCAN supercell, relaxed in a fixed cell", "program": "dft", "known_error": "In 25 pure metals the vacancy's energy was 0.3 eV from the measured one on average and up to 1.1 eV off, and five vacancies other than O's in compounds with a gap were 0.2 to 1.1 eV too low; no alloy or metallic compound was checked, and of magnetic compounds only two oxides, whose O vacancies were 0.3 and 0.9 eV too high."}, "notes": ["It is in a supercell of 96 atoms that repeats every 10.4 Å.", "In the compound the chemical potential of Mg is at most its element's, and wherever it is lower, the vacancy costs less by as much.", "Only the neutral defect was calculated, though in a crystal with a gap a charged one may cost less.", "The remaining notes are on the crystal's structure and ground state.", "The gap in r²SCAN is typically 20 to 30% too narrow, by our tests."], "caution": "Some of these results are doubtful; see the notes after them.", "structure": {"cell": {"a": 5.184, "b": 7.899, "c": 6.464}, "sites": [["Mg", "4a", 0, 0, 0], ["S", "4c", 0, 0.351, 0.25], ["O", "8f", 0, 0.2493, 0.0621], ["O", "8g", 0.2346, 0.4622, 0.25]], "relaxed_in": "r²SCAN", "starting_structure": "a measured one from the Crystallography Open Database"}, "values": {"formation_energy_with_its_atom_put_in_its_element_eV": 10.24, "the_same_with_no_atom_moved_eV": 10.93, "element_as": "hcp Mg (space group P6_3/mmc)", "change_of_net_moment_muB": 2.0}, "ground_state": {"method": "r²SCAN", "program": "dft", "energy_above_hull_meV_per_atom": 0, "magnetic_order": "none"}, "notes_on_the_results": {"notes": ["Relaxing moves the nearest atoms: 6 O by 0.14 Å outwards on average.", "The crystal's gap in r²SCAN is 6.59 eV, and the vacancy leaves 2.0 empty states about 0.3 eV above the valence band.", "Many real oxides, nitrides and halides trap a hole on one or two anions beside a cation's vacancy, and a functional without exact exchange tends to spread it. So such a vacancy's empty levels may lie much deeper in the gap, and nothing here shows that it is a shallow acceptor.", "A learned potential (PET-OMat) gave DFT its first guess, and found no other low minimum by pushing the atoms around this vacancy. Four further starting structures for DFT had a new bond between two of the vacancy's anions. Those gave no clearly lower form."]}, "run_times": {"this_property": ["The learned potential PET-OMat, relaxations of a supercell with a vacancy (95 atoms, 1 defect position): 98 s on 16 vCPUs (AMD EPYC).", "r²SCAN relaxation in a fixed cell, 11 runs (8 k-points): from 19 s (96 atoms, 6 steps) to 93 s (95 atoms, spin-polarised, 11 steps) on 16 vCPUs (AMD EPYC), summing to 10 min.", "r²SCAN single point, 23 runs (95 atoms, spin-polarised): from 14 s to 50 s (both of those: 8 k-points) on 16 vCPUs (AMD EPYC), summing to 13 min.", "r²SCAN single point, 2 runs (12 atoms): 5 s (64 k-points) and 6 s (128 k-points) on 4 vCPUs (AMD EPYC).", "Together these used 6.7 vCPU-hours.", "Its runs, timed or not, include those on the perfect crystal, but not any shared ones behind its element's energy."]}}